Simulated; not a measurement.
{"reaction": "[CeCl₂(H₂O)₆]²⁺ + H₂O + e⁻ ⇌ [CeCl₂(H₂O)₇]⁺", "what": "Reduction of Ce(IV) with 2 × chloride, at a net charge of +2, to Ce(III), with no proton", "ligand": {"name": "chloride", "as_a_neutral_molecule": "HCl", "SMILES_without_its_movable_protons,_and_with_its_donors_numbered": "[Cl-:1]"}, "about": "An equilibrium in water at 25 °C and infinite dilution, of the sort that decides what wet etches, cleans and polishes dissolve and keep in solution. A complex here has one central atom, and is given in its lowest form found, with whatever number of bound waters that has. Ions and ligands are crossed to fill series, so many of these species would really precipitate, polymerise or react further, or form too slowly to be seen, and none of that is considered.", "series": ["Reduction of M(IV) with 2 × chloride, at a net charge of +2, to M(III), with no proton", "Reduction of Ce(IV) with 2 × L, at a net charge of +2, to Ce(III), with no proton", "Reduction of Ce(IV) with n × chloride, at a net charge of +4 − n, to Ce(III), with no proton", "Reduction of Ce(IV) with 2 × chloride, at a net charge of q, to Ce(III), with no proton"], "method": {"solvent": "There are two models of the water, both inside a continuum. The fuller one gives each solute 12 explicit outer waters, beyond any that are bound to its centre. The other has no outer waters. The continuum has no hydrogen bonds, and hydrates small or highly charged ions too weakly, so without outer waters a reaction that neutralises charge is often too favourable by many powers of ten.", "structures": "The learned potential OrbMol-v2, with a cheap continuum and corrections from DFT, searched the number of bound waters, the donors, the protons' places, the shape and the conformation. The lowest forms were then relaxed in B3LYP-D4 by PySCF, in C-PCM water with SMD's radii, with def2-SVP on H to F, def2-TZVP on heavier atoms (less the main groups' f functions), and diffuse functions on N, chalcogens and halogens. They were ranked by their free energy in ωB97M-V, the main method, less 8 kJ/mol for each bound water, which is our estimate of its gain from outer waters. The lowest was given outer waters, as were any close second and any likely form with one or two more bound waters, which may last only among outer ones. The lowest of those was then taken, by that method and the potential's vibrations, or by DFT's own where those were in doubt. It's used in every method. The model with no outer waters uses the form from which that cluster was begun, which needn't be its own lowest. Except under its clusters, a species is described below as it is with no outer waters.", "outer_waters": "The learned potential searched about 250 arrangements of the outer waters on that form, and B3LYP-D4 relaxed the whole of the likeliest cluster in which the solute keeps its protons and ligands. Its vibrations are from one-sided differences of DFT's forces, less the potential's estimate of their anharmonic error. A solute X has the chemical potential of X(H₂O)₁₂, less that of (H₂O)₁₂ at a twelfth of the liquid's concentration. One minimum so stands for the liquid's many arrangements. Bound waters may come off as it relaxes, which leaves more than 12 outer ones, and those further ones are subtracted at water's own chemical potential. The solute's conformation isn't searched again among the waters, so it may keep an inner hydrogen bond that they would really open. A free ligand, or an ion with only water's ligands, usually has the mean of two or three independent searches. Any CCSD(T) value with outer waters is ωB97M-V's, plus what CCSD(T) changes in the reaction without them, in which each proton is for this counted as H₃O⁺ less H₂O. There is none if a species has another form among the waters.", "free_energies": "All methods share the terms for nuclear motion: a rigid rotor with B3LYP-D4's unscaled harmonic vibrations, from differences of its forces, with Grimme's free-rotor entropy for modes under about 100 cm⁻¹. Small imaginary wavenumbers, which waters' nearly free turns often give, count as real. The terms include the spin's multiplicity and the symmetry number, which for a complex and its clusters is that of its donors on the nearest ideal polyhedron, halved if it's chiral and its ligand isn't. A linear complex has the whole molecule's, if that is larger. Other forms, conformers and orbital degeneracy aren't counted. Solutes are at 1 mol/L, and water is the pure liquid.", "stand_ins": "So it searched again, with a closed-shell element standing in for the centre, for the forms and outer waters of [CeCl₂(H₂O)₆]²⁺, and for the forms and outer waters of [CeCl₂(H₂O)₇]⁺. DFT relaxed both results with the real element, and the second was taken if it was clearly lower or a new form.", "energies": "Final energies are single points by PySCF, in the def2-TZVPD basis with density fitting, in SMD's continuum of water at 25 °C, with SMD18's radii for Br and I and at least 2 Å for each metal. Elements past Kr have def2's scalar-relativistic core potentials, and there is no other relativity, no spin–orbit coupling and no counterpoise correction. The second continuum is C-PCM, with 1.2 times the van der Waals radii (1.32 Å for H, and at least 2.4 Å for metals) and no surface tensions. The values in a vacuum are on the same structures. There most ions with two or more negative charges don't bind their last electrons, which only the basis holds in. Ce has def2-TZVP, with no diffuse functions. Open shells are unrestricted. Several fillings of the centre's open shell were tried where its levels lie close. ", "water": "With outer waters, a water molecule's chemical potential is the step from (H₂O)₁₂ to (H₂O)₁₃, by the means of about 16 searches of each. Without them, it's that of one molecule in the continuum, at 55.34 mol/L.", "protons": "With outer waters, the proton's chemical potential is calculated, as the step from (H₂O)₁₂ to H⁺(H₂O)₁₂. Without them it isn't calculated: its hydration free energy is −1112.5 kJ/mol, which Tissandier and colleagues derived from measurements (as given by Kelly, Cramer and Truhlar, J. Phys. Chem. B 111, 408).", "electrons": "The electron is at the standard hydrogen electrode, with H₂ gas at 1 bar calculated in the same method.", "properties": "Charges, spins and Wiberg's bond orders are of ωB97M-V's orbitals in SMD, in intrinsic atomic orbitals that are built on the free atoms' Hartree–Fock orbitals. The frontier levels are that calculation's too, where the lowest empty one is often a diffuse state, and the dipole is about the centre of mass.", "tests": "Of 464 species that were searched again with twice the starts, 13 came out over 14 kJ/mol lower with outer waters, which is 2.5 powers of ten in a constant, and 13 as much higher. The largest fall was 25 kJ/mol. Of 925 searches of outer waters on ions that had several, 1 ended over 25 kJ/mol above their middle one, or the lower of two. Such a stray is left out, but wouldn't be noticed in a complex with a ligand, which nearly always has only one. In 189 reactions with no outer waters, ωB97M-V/def2-QZVPPD was 2.9 kJ/mol from the main method on average (4.2% of their free energies' mean size). In 189 reactions with no outer waters, ωB97M-V by Psi4 was 0.9 kJ/mol from the main method on average (1.3% of their free energies' mean size).", "runs": "The runs below include those on rival forms, whose warnings needn't apply to the forms that are used."}, "no_value_with_outer_waters": "No cluster of [CeCl₂(H₂O)₇]⁺ lasted in DFT: in 5 attempts, a ligand came off the centre.", "results": [{"model": "with no outer waters", "equation": "[CeCl₂(H₂O)₆]²⁺ + H₂O + e⁻ ⇌ [CeCl₂(H₂O)₇]⁺", "known_error": "Against 76 potentials that were measured, or follow from measured constants, ωB97M-V's values with no outer waters were 0.47 V off on average (83% of their mean size), with a mean error of +0.43. The other methods' average misses were: PBE0-D3(BJ) 0.36, r²SCAN-D4 0.27, LC-ωPBE-D3(BJ) 0.44, CCSD(T) 0.29 (on 12). Between like-charged cases that differ only in the ion or the ligand, the 104 changes were off by 29% of their measured mean size, and 99% of the 83 of 0.2 V or more had the right sign. Within one oxidation state, the 46 changes were off by 18% of their measured mean size, and 100% of the 35 of 0.2 V or more had the right sign. The check of ωB97M-V, whose marks were 0.3 V, 50% and 85%, was missed. For the 13 with this case's charges, the mean error was +0.54, with a standard deviation of 0.17. For the 3 with this ion, the mean error was +0.79. For the 6 with this ligand, the mean error was +0.51, with a standard deviation of 0.38.", "standard potential against the hydrogen electrode, in V": {"ωB97M-V": 2.33, "PBE0-D3(BJ)": 2.02, "r²SCAN-D4": 1.09, "LC-ωPBE-D3(BJ)": 2.54}, "agreement": "The 4 methods agree in sign, and span 1.45, or 62% of ωB97M-V's value. They share the structures and the model of the water, whose errors aren't in that spread.", "in_another_continuum": {"ωB97M-V in C-PCM": 2.83}}], "free_energy's_parts_kJ_per_mol, with H₂ as the reductant": {"ωB97M-V energy in a vacuum": 170.5, "ωB97M-V SMD solvation": 718.0, "the protons' cited hydration": -1112.5, "B3LYP-D4 nuclear motion, with spin and symmetry": -1.0, "total with no outer waters": -225.0}, "species": [{"species": "[CeCl₂(H₂O)₆]²⁺", "spin": "singlet", "coordination_number": 8, "shape": "square antiprismatic", "bonds_to_the_centre": [{"donor": "Cl", "B3LYP-D4_lengths_Å": [2.603, 2.606], "ωB97M-V_bond_orders": [1.06, 1.06]}, {"donor": "H₂O", "B3LYP-D4_lengths_Å": [2.462, 2.463, 2.464, 2.474, 2.484, 2.496], "ωB97M-V_bond_orders": [0.42, 0.42, 0.42, 0.41, 0.4, 0.39]}], "ωB97M-V_charges_e": {"Ce": 1.23, "Cl, on average": -0.34, "H₂O, on average": 0.24}, "most_positive_proton": {"on": "O", "ωB97M-V_charge_e": 0.442, "B3LYP-D4_bond_length_Å": 0.971}, "ωB97M-V_levels_eV": {"highest filled": -10.729, "lowest empty": -2.825}, "ωB97M-V_dipole_D": 24.78, "ωB97M-V_SMD_solvation_energy_kJ_per_mol": -1059.9, "B3LYP-D4_zero_point_energy_kJ_per_mol": 386.1, "symmetry_number": 1.0, "searched": {"relaxations by the learned potential": 396, "constitutions ranked by DFT": 31, "forms that DFT began to relax": 12}, "other_forms": [{"form": "[CeCl₂(H₂O)₇]²⁺", "spin": "singlet", "shape": "tricapped trigonal prismatic", "donors": {"Cl": 2, "H₂O": 7}, "free_energy_above_it_with_no_outer_waters_kJ_per_mol": {"ωB97M-V": 8.7, "PBE0-D3(BJ)": 14.1, "r²SCAN-D4": 7.4, "LC-ωPBE-D3(BJ)": 15.8}}, {"form": "[CeCl₂(H₂O)₅]²⁺", "spin": "singlet", "shape": "pentagonal bipyramidal", "donors": {"Cl": 2, "H₂O": 5}, "free_energy_above_it_with_no_outer_waters_kJ_per_mol": {"ωB97M-V": 15.2, "PBE0-D3(BJ)": 9.0, "r²SCAN-D4": 15.8, "LC-ωPBE-D3(BJ)": 8.4}}], "B3LYP-D4_harmonic_wavenumbers_cm⁻¹": "30 66 68 90 98 109 121 127 132 138 140 149 155 172 179 185 193 197 215 233 236 242 248 261 270 276 301 330 334 344 366 370 385 496 505 518 523 534 550 1554 1557 1558 1560 1568 1574 3731 3732 3732 3734 3735 3737 3813 3814 3814 3816 3816 3818", "B3LYP-D4_atoms_Å": "Ce 0.000 0.000 0.000; Cl 0.012 -1.617 -2.044; Cl -2.565 -0.403 0.186; O -0.227 -2.100 1.267; O 1.766 1.652 -0.476; O -0.896 2.193 0.786; O -0.726 1.388 -1.915; O 2.214 -1.122 0.110; O 0.813 0.429 2.284; H 0.593 -2.451 1.654; H -0.917 -2.206 1.942; H 1.498 2.579 -0.589; H 2.530 1.657 0.124; H -0.212 2.797 1.122; H -1.616 2.215 1.438; H -0.283 1.310 -2.776; H -0.783 2.340 -1.723; H 2.699 -1.321 -0.708; H 2.855 -0.705 0.710; H 1.445 -0.209 2.657; H 1.168 1.313 2.474", "forms_compared_with_outer_waters": {"about": "Each is from its own search, and as DFT left it. Their free energies are by ωB97M-V and the learned potential's vibrations, and are unsure by about 10 kJ/mol. ", "forms": [{"form": "[CeCl₂(H₂O)₆]²⁺", "spin": "singlet", "shape": "square antiprismatic", "donors": {"Cl": 2, "H₂O": 6}, "free_energy_kJ_per_mol": 0}, {"form": "[CeCl₂(H₂O)₆]²⁺", "spin": "singlet", "shape": "dodecahedral", "donors": {"Cl": 2, "H₂O": 6}, "free_energy_kJ_per_mol": 12}]}, "its_clusters_with_outer_waters": [{"hydrogen_bonds_given_to_the_outer_waters": 11, "hydrogen_bonds_taken_from_them": 2, "ωB97M-V_charge_on_them_e": 0.74, "B3LYP-D4_bonds_to_the_centre_Å": {"Cl": [2.646, 2.661], "H₂O": [2.408, 2.41, 2.435, 2.443, 2.513, 2.523]}, "ωB97M-V_chemical_potential_less_that_with_no_outer_waters_kJ_per_mol": -40.6}], "the_first_cluster's_B3LYP-D4_atoms_Å": "Ce 0.000 0.000 0.000; Cl 0.304 -1.737 -1.993; Cl -2.446 -0.995 0.167; O 0.186 -1.868 1.511; O 1.579 1.715 -0.706; O -1.399 1.879 0.557; O -0.908 1.084 -2.089; O 2.362 -0.838 0.169; O 0.700 0.937 2.144; H 1.056 -2.084 1.926; H -0.496 -2.026 2.225; H 1.183 2.523 -1.122; H 2.284 1.989 -0.062; H -1.066 2.812 0.560; H -2.049 1.818 1.312; H -0.589 0.694 -2.918; H -0.678 2.044 -2.132; H 2.907 -0.578 -0.618; H 2.832 -0.479 0.940; H 1.577 0.589 2.475; H 0.811 1.928 2.163; O 1.337 3.545 2.322; H 2.223 3.356 1.946; H 1.460 3.637 3.302; O 3.115 0.141 2.929; H 3.035 -0.830 3.067; H 3.279 0.546 3.813; O 0.103 3.631 -1.871; H 0.404 4.270 -2.534; H -0.155 4.140 -1.066; O 1.614 3.527 5.015; H 1.962 4.322 5.447; H 2.282 2.825 5.191; O 2.503 -2.537 2.870; H 3.127 -3.104 2.389; H 2.292 -3.025 3.682; O 3.502 2.328 1.115; H 4.395 2.561 0.820; H 3.600 1.548 1.698; O 3.659 0.200 -1.969; H 2.964 0.885 -1.939; H 3.528 -0.260 -2.812; O -1.169 0.461 4.114; H -0.858 0.791 4.970; H -0.441 0.641 3.470; O 3.430 1.431 5.347; H 4.339 1.728 5.518; H 3.204 0.878 6.113; O -0.511 4.449 0.621; H -1.117 5.109 0.988; H 0.189 4.285 1.305; O -3.078 1.751 2.637; H -3.265 2.638 2.981; H -2.470 1.338 3.297; O -1.524 -2.190 3.542; H -1.436 -1.272 3.897; H -1.139 -2.765 4.221"}, {"species": "[CeCl₂(H₂O)₇]⁺", "spin": "doublet", "spins_tried": ["doublet"], "ωB97M-V_⟨S²⟩": 0.75, "coordination_number": 9, "shape": "capped square antiprismatic", "bonds_to_the_centre": [{"donor": "Cl", "B3LYP-D4_lengths_Å": [2.917, 3.008], "ωB97M-V_bond_orders": [0.48, 0.4]}, {"donor": "H₂O", "B3LYP-D4_lengths_Å": [2.59, 2.592, 2.596, 2.599, 2.613, 2.619, 2.623], "ωB97M-V_bond_orders": [0.3, 0.3, 0.3, 0.29, 0.28, 0.28, 0.28]}], "ωB97M-V_charges_e": {"Ce": 1.32, "Cl, on average": -0.67, "H₂O, on average": 0.15}, "ωB97M-V_spin_on_the_centre": 1.01, "most_positive_proton": {"on": "O", "ωB97M-V_charge_e": 0.428, "B3LYP-D4_bond_length_Å": 0.971}, "ωB97M-V_levels_eV": {"highest filled": -9.194, "lowest empty": 0.299}, "ωB97M-V_dipole_D": 5.85, "ωB97M-V_SMD_solvation_energy_kJ_per_mol": -372.6, "B3LYP-D4_zero_point_energy_kJ_per_mol": 442.4, "symmetry_number": 1, "searched": {"relaxations by the learned potential": 528, "constitutions ranked by DFT": 36, "forms that DFT began to relax": 13}, "other_forms": [{"form": "[CeCl₂(H₂O)₆]⁺", "spin": "doublet", "shape": "square antiprismatic", "donors": {"Cl": 2, "H₂O": 6}, "free_energy_above_it_with_no_outer_waters_kJ_per_mol": {"ωB97M-V": 2.3, "PBE0-D3(BJ)": -1.6, "r²SCAN-D4": 2.7, "LC-ωPBE-D3(BJ)": -4.3}}, {"form": "[CeCl₂(H₂O)₅]⁺", "spin": "doublet", "shape": "capped trigonal prismatic", "donors": {"Cl": 2, "H₂O": 5}, "free_energy_above_it_with_no_outer_waters_kJ_per_mol": {"ωB97M-V": 6.8, "PBE0-D3(BJ)": -2.6, "r²SCAN-D4": 3.2, "LC-ωPBE-D3(BJ)": -5.0}}], "B3LYP-D4_harmonic_wavenumbers_cm⁻¹": "38 55 63 66 77 82 89 95 98 100 106 108 116 122 135 155 160 172 176 178 184 189 195 203 210 213 218 232 237 243 264 319 334 344 349 357 365 400 407 441 451 458 468 503 518 1545 1547 1552 1556 1560 1567 1574 3711 3712 3714 3717 3721 3729 3749 3807 3813 3813 3814 3816 3817 3828", "B3LYP-D4_atoms_Å": "Ce 0.000 0.000 0.000; Cl 2.039 -1.543 -1.585; Cl -0.404 0.026 2.888; O -2.409 -0.817 0.624; O 0.247 -2.447 0.831; O -1.041 -1.158 -2.069; O 2.364 0.161 1.068; O -1.802 1.613 -0.987; O 0.259 2.429 0.958; O 1.168 1.482 -1.777; H -2.412 -0.861 1.596; H -2.626 -1.715 0.325; H 0.370 -2.518 1.792; H 1.048 -2.824 0.428; H -1.838 -1.696 -1.936; H -0.365 -1.765 -2.419; H 2.941 -0.515 0.674; H 2.388 0.008 2.027; H -2.690 1.288 -0.766; H -1.734 2.480 -0.556; H 0.226 2.338 1.926; H 1.119 2.835 0.765; H 1.699 0.893 -2.341; H 0.568 1.953 -2.377"}], "run_times": ["a search by a learned potential (OrbMol-v2, with a cheap continuum), with single points by B3LYP-D4 in C-PCM water in PySCF, 3 runs (3 to 27 atoms): 18 to 642 s each on 8 vCPUs (AMD EPYC).", "relaxation of the likeliest forms by B3LYP-D4 in C-PCM water, in PySCF, 5 runs (21 to 27 atoms): 462 to 2,213 s each on 16 vCPUs (AMD EPYC, Intel Xeon).", "a search by a learned potential (OrbMol-v2, with a cheap continuum), with single points and forces by B3LYP-D4 in C-PCM water in PySCF, 2 runs (27 atoms): 707 to 1,228 s each on 8 vCPUs (AMD EPYC).", "a search by a learned potential (OrbMol-v2, with a cheap continuum and a closed-shell stand-in for the centre), with single points and forces by B3LYP-D4 in C-PCM water in PySCF, 2 runs (27 atoms): 920 to 1,413 s each on 8 vCPUs (AMD EPYC).", "relaxation of the likeliest forms by B3LYP-D4 in C-PCM water, in PySCF (3 atoms): 17 s on 4 vCPUs (AMD EPYC).", "vibrations by B3LYP-D4 in C-PCM water, in PySCF, 2 runs (2 to 3 atoms): 5 to 7 s each on 4 vCPUs (AMD EPYC).", "def2-TZVPD single points in PySCF, in four functionals in SMD water, and in ωB97M-V also in C-PCM and a vacuum, 12 runs (2 to 24 atoms): 5 to 1,589 s each on 4 vCPUs (AMD EPYC, Intel Xeon).", "vibrations by B3LYP-D4 in C-PCM water, in PySCF, 6 runs (18 to 24 atoms): 677 to 1,704 s each on 16 vCPUs (AMD EPYC, Intel Xeon).", "a search of outer waters by a learned potential (OrbMol-v2, with a cheap continuum), 3 runs (57 to 60 atoms): 613 to 1,453 s each on 32 vCPUs (AMD EPYC, Intel Xeon).", "relaxation with outer waters by B3LYP-D4 in C-PCM water, in PySCF, 6 runs (57 to 60 atoms): 1,769 to 4,060 s each on 32 vCPUs (AMD EPYC, Intel Xeon).", "a search of outer waters by a learned potential (OrbMol-v2, with a cheap continuum), with a closed-shell stand-in for the centre, 3 runs (57 to 60 atoms): 985 to 2,048 s each on 32 vCPUs (AMD EPYC, Intel Xeon).", "def2-TZVPD single points in PySCF, in three functionals in SMD water, 2 runs (57 to 60 atoms): 1,446 to 1,612 s each on 32 vCPUs (AMD EPYC, Intel Xeon).", "vibrations with outer waters by B3LYP-D4 in C-PCM water, in PySCF, 3 runs (57 atoms): 3,216 to 4,356 s each on 32 vCPUs (AMD EPYC, Intel Xeon).", "a search by a learned potential (OrbMol-v2, with a cheap continuum and a closed-shell stand-in for the centre), with single points by B3LYP-D4 in C-PCM water in PySCF (27 atoms): 1,415 s on 8 vCPUs (AMD EPYC).", "relaxation of the likeliest forms by B3LYP-D4 in C-PCM water, in PySCF (15 atoms): 460 s on 8 vCPUs (Intel Xeon).", "vibrations by B3LYP-D4 in C-PCM water, in PySCF (24 atoms): 715 s on 32 vCPUs (AMD EPYC).", "relaxation by B3LYP-D4 in C-PCM water, in PySCF (2 atoms): 17 s on 4 vCPUs (AMD EPYC)."]}